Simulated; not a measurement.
{"formula": "YRuIn", "space_group": "P2_1/m", "property": "Bader charges", "method": {"name": "r²SCAN, with Bader's analysis of the density", "program": "our DFT code", "known_error": "In our tests on over 100 crystals, our DFT code's and VASP's mean charges of an element differed by 0.01 e in the median, and by about 0.3 e at most, in perchlorates, where our DFT code's match a calculation with all the electrons."}, "notes": ["Sites are numbered by element in the order of the structure's list, and are given only where an element's atoms differ by 0.05 e or more.", "A Bader charge is not an oxidation state: in a salt it's usually smaller, and in an alloy it also counts how the atoms share the space.", "Our own script averages the atoms' charges, and gives any maximum of the density on a bond between two like atoms of a non-metal or metalloid to those atoms.", "Electrons between the atoms, as in an electride, count as an atom's unless the density has a maximum there."], "values": {"mean_charges_e": {"Y": 1.6, "Ru": -1.52, "In": -0.09}, "charges_of_unlike_sites_e": {"Ru1": -1.53, "Ru2": -1.42, "Ru3": -1.6, "In1": -0.13, "In2": -0.03, "In3": -0.1}, "mean_basin_volumes_Å3": {"Y": 15.9, "Ru": 26.0, "In": 21.4}}, "structure": {"cell": {"a": 7.27, "b": 4.109, "c": 12.714, "beta": 92.06}, "sites": [["Y", "2e", 0.0386, 0.25, 0.1189], ["Y", "2e", 0.1559, 0.25, 0.4157], ["Y", "2e", 0.5428, 0.25, 0.2139], ["Ru", "2e", 0.2499, 0.25, 0.9083], ["Ru", "2e", 0.7461, 0.25, 0.422], ["Ru", "2e", 0.7595, 0.25, 0.7545], ["In", "2e", 0.1235, 0.25, 0.7007], ["In", "2e", 0.5053, 0.25, 0.5907], ["In", "2e", 0.643, 0.25, 0.9594]], "relaxed_in": "r²SCAN", "starting_structure": "a calculated one from the Alexandria database"}, "ground_state": {"method": "r²SCAN", "program": "our DFT code", "energy_above_hull_meV_per_atom": 61, "magnetic_order": "none"}, "run_times": {"this_property": ["Our DFT code, r²SCAN single point with Bader charges (18 atoms, 240 k-points): 42 s on 16 vCPUs (Intel Xeon)."]}}